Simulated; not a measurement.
{"formula": "Ni2Pt", "space_group": "Cmcm", "property": "magnetocrystalline anisotropy and orbital moments", "method": {"name": "r²SCAN with spin–orbit coupling, in the projected form, by second variation, summed by tetrahedra", "program": "dft", "known_error": "On 20 ferromagnetic metals in our tests, given their measured structures and orders, it had the measured easy direction for 16 and the anisotropy constant within a factor of two for 10, but another order can reverse its sign. r²SCAN has no unique form for spins that can tilt. On 60 random magnets with small cells, in the DFT code but with smearing, older PAW data and coarser k-meshes, the spin–orbit part in its multicollinear form, which we trust less, differed from the projected form's by a median of 21%, and had the other sign for 6. In the projected form, second variation came within 10% of self-consistent runs for 56 of the 58 of those that had both."}, "notes": ["The anisotropy field is 2K/M, the magnetic hardness is √(K/μ₀M²), and the bound on the energy product is for a coercivity as large as that field.", "With so heavy an element, second variation can be a third off a self-consistent result.", "The anisotropy is for 0 K, and includes the dipolar energy. We haven't tested the orbital moments against measurements.", "An element's sites are numbered as they come in the structure.", "The remaining notes are on the crystal's structure and ground state.", "r²SCAN can give a metal moments that are too large, or that the real one lacks, and can choose the wrong order."], "values": {"anisotropy_constant_MJ_per_m3": 4.48, "anisotropy_energy_meV_per_magnetic_atom": 0.52, "easy_axis": "b", "hard_axis": "a", "direction_is_clear_of_the_k_point_error": true, "anisotropy_field_T": 18, "magnetic_hardness_parameter": 3.76, "bound_on_the_energy_product_kJ_per_m3": 79, "spin_magnetisation_T": 0.63, "orbital_moments_μB": {"spins along b": {"Ni1": 0.011, "Ni2": 0.048, "Pt": 0.11}, "spins along c": {"Ni1": 0.022, "Ni2": 0.034, "Pt": 0.118}}}, "structure": {"cell": {"a": 3.616, "b": 11.018, "c": 3.703}, "sites": [["Ni", "4c", 0, 0.0881, 0.25], ["Ni", "4c", 0, 0.749, 0.25], ["Pt", "4c", 0, 0.4113, 0.25]], "relaxed_in": "r²SCAN", "starting_structure": "a calculated one from the Alexandria database"}, "ground_state": {"method": "r²SCAN", "program": "dft", "energy_above_hull_meV_per_atom": 7, "magnetic_order": "ferromagnetic"}, "notes_on_the_results": {"notes": ["Spin–orbit coupling is added to the collinear state by second variation. In r²SCAN the spin moments within atomic spheres are Ni1 0.86, Ni2 0.92, Pt 0.37 μB. The magnetic atoms are taken to be those of Ni1 and Ni2.", "The easiest direction is b. Spins along c cost 0.52 meV per magnetic atom more, and along a, the hardest, 0.77. The barrier between the first two is K = 4.48 MJ/m³, to within about 0.48 from the k-points and how they are summed.", "In meV per magnetic atom, the energy along c less that along b is made of +0.41 from spin–orbit coupling in second variation with smearing, +0.11 from removing the smearing and +0.00 from the dipolar fields between the atoms (without a sample's shape). Half the change in each element's spin–orbit energy is Ni −0.09, Pt +0.47. That splits what two elements cause together equally between them, and would add up to the first part if second order were exact.", "Orbital moments are means over a site's atoms, projected on orthogonalised (Löwdin) atomic orbitals, in second variation, and positive where parallel to the atom's spin.", "The dipolar part is summed over the spin density of the run without spin–orbit coupling. It leaves out each atom's field on itself, taking an atom to be all the points that lie nearest to it.", "In its projected form, r²SCAN sees the spin density only along the direction that is being tested, so a tilt of the spins away from that direction has no exchange field.", "The finest k-mesh has 15,552 points. The directions' energies are summed on it by tetrahedra, which have no smearing but converge more slowly with the k-mesh. The density, the spin and orbital moments and the elements' shares have a Gaussian smearing of 0.1 eV. The PAW data and the cutoff, of 627 eV, are the defaults of the DFT code."]}, "run_times": {"this_property": ["r²SCAN single point (6 atoms, 576 k-points, spin-polarised): 39 s on 4 vCPUs (Intel Xeon).", "NumPy and SciPy, dipolar sum over the spin density: 5 s on 4 vCPUs (Intel Xeon).", "r²SCAN single point with force-theorem magnetic anisotropy, continued from the converged state, 2 runs (6 atoms, 576 k-points, spin-polarised): 5.0 min (4,608-point k-mesh for the non-self-consistent bands) and 11 min (15,552-point k-mesh for the non-self-consistent bands) on 4 vCPUs (Intel Xeon).", "Together these used 67 vCPU-minutes."]}}